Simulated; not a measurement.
{"formula": "MnRuIrGe", "space_group": "F-43m", "property": "magnetocrystalline anisotropy and orbital moments", "method": {"name": "r²SCAN with spin–orbit coupling, in the projected form, by second variation, summed by tetrahedra", "program": "dft", "known_error": "On 20 ferromagnetic metals in our tests, given their measured structures and orders, it had the measured easy direction for 16 and the anisotropy constant within a factor of two for 10, but another order can reverse its sign. r²SCAN has no unique form for spins that can tilt. On 60 random magnets with small cells, in the DFT code but with smearing, older PAW data and coarser k-meshes, the spin–orbit part in its multicollinear form, which we trust less, differed from the projected form's by a median of 21%, and had the other sign for 6. In the projected form, second variation came within 10% of self-consistent runs for 56 of the 58 of those that had both."}, "notes": ["With so heavy an element, second variation can be a third off a self-consistent result.", "The anisotropy is for 0 K, and includes the dipolar energy. We haven't tested the orbital moments against measurements.", "The remaining notes are on the crystal's structure and ground state.", "r²SCAN can give a metal moments that are too large, or that the real one lacks, and can choose the wrong order."], "caution": "The crystal's structure or ground state is in some doubt; see the notes after the results.", "values": {"anisotropy_constant_MJ_per_m3": -0.79, "anisotropy_energy_meV_per_magnetic_atom": -0.27, "easy_plane_at_right_angles_to": "[1 −1 1]", "direction_is_clear_of_the_k_point_error": true, "orbital_moments_μB": {"spins along [1 −1 1]": {"Mn": 0.045, "Ru": -0.02}, "spins along [110]": {"Mn": 0.048, "Ru": -0.014}}}, "structure": {"cell": {"a": 6.023}, "sites": [["Mn", "4a", 0, 0, 0], ["Ru", "4c", 0.25, 0.25, 0.25], ["Ir", "4d", 0.75, 0.75, 0.75], ["Ge", "4b", 0.5, 0.5, 0.5]], "relaxed_in": "r²SCAN", "starting_structure": "a calculated one from the Alexandria database"}, "ground_state": {"method": "r²SCAN", "program": "dft", "energy_above_hull_meV_per_atom": 19, "magnetic_order": "antiferromagnetic"}, "notes_on_the_results": {"notes": ["In the calculated order, spins are opposed in 1/4 of the Mn–Mn pairs at 4.26 Å and in half at 6.02 Å. The real crystal's pattern can be another.", "Spin–orbit coupling is added to the collinear state by second variation. In r²SCAN the spin moments within atomic spheres are Mn ±3.68; Ru ±0.38 and ±0.18; Ir ±0.30 and ±0.13 μB. The magnetic atoms are taken to be those of Mn.", "The spins lie in the plane at right angles to [1 −1 1]. Along [1 −1 1] they cost 0.269 meV per magnetic atom more, so K = −0.79 MJ/m³, to within about 0.09 from the k-points and how they are summed. The order has less symmetry than the crystal, and this is for the domain whose spins are reversed by the shortest step along [1 −1 2] and kept by that along [121].", "In meV per magnetic atom, the energy along [110] less that along [1 −1 1] is made of −0.096 from spin–orbit coupling in second variation with smearing, −0.064 from removing the smearing and −0.108 from the dipolar fields between the atoms (without a sample's shape). Half the change in each element's spin–orbit energy is Mn +0.044, Ru −0.094, Ir +0.046, Ge −0.024. That splits what two elements cause together equally between them, and would add up to the first part if second order were exact. Here the shares add up to −0.028, which is far from it, so they are at best a rough guide to which element causes the anisotropy.", "Orbital moments are means over a site's atoms, projected on orthogonalised (Löwdin) atomic orbitals, in second variation, and positive where parallel to the atom's spin.", "The dipolar part is summed over the spin density of the run without spin–orbit coupling. It leaves out each atom's field on itself, taking an atom to be all the points that lie nearest to it. With touching spheres as the atoms, it would be −0.109 meV per magnetic atom, in place of −0.108.", "In its projected form, r²SCAN sees the spin density only along the direction that is being tested, so a tilt of the spins away from that direction has no exchange field.", "By the DFT code's own check, second variation's spin–orbit part may be off even in sign, through terms of higher order in the coupling or too coarse a k-mesh.", "The finest k-mesh has 5,292 points. The directions' energies are summed on it by tetrahedra, which have no smearing but converge more slowly with the k-mesh. The density, the spin and orbital moments and the elements' shares have a Gaussian smearing of 0.1 eV. The PAW data and the cutoff, of 627 eV, are the defaults of the DFT code.", "The remaining notes are on the crystal's structure and ground state.", "In its magnetic order, a distortion strains the crystal by up to 0.2% and shifts atoms by up to 0.03 Å, which is averaged out in the structure that is given."]}, "run_times": {"this_property": ["r²SCAN single point (16 atoms, 196 k-points, spin-polarised): 26 s on 8 vCPUs (Intel Xeon).", "NumPy and SciPy, dipolar sum over the spin density: 5 s on 8 vCPUs (Intel Xeon).", "r²SCAN single point with force-theorem magnetic anisotropy, continued from the converged state, 3 runs (16 atoms, 196 k-points, spin-polarised): from 1.8 min to 19 min (5,292-point k-mesh for the non-self-consistent bands) on 8 vCPUs (Intel Xeon), summing to 29 min.", "Together these used 3.9 vCPU-hours."]}}